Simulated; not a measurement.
{"material": "amorphous Ga₄₅In₃₀Zn₂₅ oxide", "family": "amorphous oxide semiconductors", "design": {"base": "Ga", "second": "In", "second_percent": 30, "third": "Zn", "third_percent": 25, "fourth": null, "fourth_percent": 0}, "nominal_atomic_percent": {"Ga": 18.95, "In": 12.63, "O": 57.89, "Zn": 10.53}, "method": "One cell of this glass, which learned potentials quenched from the melt and DFT then relaxed. One cell's values scatter about the glass's. Springs kept the hot anions from pairing. So fast a quench leaves more disorder than a real glass has, and the composition may really crystallise or unmix. VASP then calculated the cells in r²SCAN+rVV10 at one k-point, without spin. A cell counts as relaxed if no force is over 0.15 eV/Å. A learned potential proposes how the ions follow a strain or a field, and directions in which it slides are pinned. That can leave one cell's modulus a fifth too high. The moduli are Voigt's averages, an upper bound. Neighbours are counted within 1.32 times the cation's usual distance to its three nearest anions, and their means are over the cations. The mean bond length averages each kind of bond's median. The formation energy is from the elements' crystals and molecules, whose runs had their own cutoff and k-meshes, with no correction. The electrons' responses are plain r²SCAN's. ε∞ is from our DFT code, by perturbation theory on a 3×3×3 mesh, with the cells as VASP had relaxed them. The ions' part of κ is VASP's, with Born charges from a finite field at one k-point. The spectrum is VASP's, of independent electrons on a 3×3×3 mesh, with the empty bands raised by HSE06's shift. Tauc's line is fitted where α is 30,000 to 200,000 per cm, and no gap is given where it ends well below the cells' lowest transitions. The index is at 633 nm, from our DFT code's ε∞, with that spectrum's dispersion.", "check_against_measurements": {"summary": "Against measurements on dense films and bulk glasses of oxides and oxynitrides, this method's mean error, and its root-mean-square error in a change, were: density 1% low and 5% (45 cases); Young's modulus 18% low and 21% (29 cases); index 1% high and 3% (34 cases); dielectric constant κ 3% low and 37% (76 cases); Tauc gap 13% low and 23% (31 cases, and 1 with no value). Over amorphous materials of all sorts, they were 1% high and 2% for 50 bond lengths, and 1% high and 13% for 53 coordination numbers. No formation energy or thermal conductivity was compared. Those cases had ε∞ from VASP's finite field at one k-point, so the index and κ with our DFT code's ε∞ haven't been compared with measurements.", "properties": {"density": {"bar": "met", "least_change_taken_as_resolved": "12%"}, "Young's modulus": {"bar": "missed, with an error in a change of 21% (23% among films), against a bar of 11% and 64% for predicting no change", "least_change_taken_as_resolved": "26%"}, "refractive index": {"bar": "missed, with an error in a change of 4.1% among films, against a bar of 3.5% and 19% for predicting no change", "least_change_taken_as_resolved": "7%"}, "dielectric constant κ": {"bar": "missed, with an error in a change of 37% (45% among films), against a bar of 15% and 90% for predicting no change", "least_change_taken_as_resolved": "57%"}, "mean bond length": {"bar": "missed, with an error in a change of 2.7% among films, against a bar of 2% and 22% for predicting no change", "least_change_taken_as_resolved": "4%"}, "mean coordination number": {"bar": "missed, with an error in a change of 13% (15% among films), against a bar of 10% and 69% for predicting no change", "least_change_taken_as_resolved": "17%"}}}, "atoms_in_the_cell": {"Ga": 19, "In": 13, "O": 59, "Zn": 11}, "density_g_per_cm3": 5.77, "youngs_modulus_gpa": 102.506, "mean_coordination": 4.767, "mean_bond_length_angstrom": 1.995, "formation_energy_ev_per_atom": -1.83, "static_dielectric_constant": 11.835, "refractive_index": 2.028, "bulk_modulus_gpa": 96.217, "shear_modulus_gpa": 38.756, "electronic_dielectric_constant": 3.939, "hse06_gap_between_levels_at_gamma_ev": 2.83, "failures": [], "structure_from_the_learned_potential": {"cubic_cell_side_angstrom": 10.95, "positions_angstrom": {"Ga": [[4.694, 10.102, 9.862], [7.734, 1.3, 5.96], [5.48, 5.687, 0.889], [10.31, 8.662, 3.617], [2.935, 5.266, 4.491], [0.688, 3.299, 4.821], [4.671, 10.765, 2.364], [2.546, 1.533, 9.135], [6.383, 4.992, 8.807], [10.015, 1.027, 3.434], [9.46, 5.157, 0.214], [9.796, 9.217, 6.575], [9.519, 2.225, 0.909], [4.088, 8.686, 5.158], [7.469, 10.919, 0.013], [0.46, 1.231, 6.787], [1.803, 1.603, 1.168], [1.715, 9.526, 10.729], [1.339, 7.416, 6.024]], "In": [[9.342, 3.238, 8.44], [1.906, 10.048, 3.408], [8.366, 4.213, 3.749], [3.313, 7.433, 2.209], [4.18, 1.216, 5.557], [5.845, 1.736, 8.241], [7.261, 9.678, 4.858], [3.905, 7.289, 8.476], [1.577, 4.543, 7.774], [9.525, 6.473, 8.268], [0.041, 5.733, 2.567], [2.26, 4.811, 10.812], [4.051, 3.15, 2.743]], "O": [[3.878, 6.975, 4.415], [5.475, 8.619, 8.956], [2.92, 8.195, 6.735], [7.808, 2.173, 7.541], [1.816, 5.641, 5.95], [7.794, 9.073, 0.285], [7.116, 5.573, 5.022], [10.67, 4.834, 8.709], [3.716, 6.148, 0.563], [10.5, 1.477, 8.409], [5.716, 4.037, 1.64], [1.617, 0.59, 10.535], [9.131, 6.763, 10.331], [10.781, 10.344, 3.012], [2.083, 5.823, 2.9], [2.281, 1.006, 7.378], [4.238, 0.891, 9.354], [2.405, 6.021, 9.007], [7.229, 2.794, 4.797], [5.693, 7.041, 2.162], [1.038, 8.285, 4.417], [4.759, 2.808, 6.72], [0.338, 10.283, 6.722], [2.94, 9.298, 9.352], [10.753, 7.645, 7.038], [4.912, 9.829, 0.729], [1.934, 8.84, 1.446], [10.425, 4.512, 4.188], [8.886, 5.173, 1.988], [2.244, 3.295, 9.311], [3.121, 10.396, 5.34], [6.409, 6.064, 10.33], [5.34, 5.916, 7.582], [9.064, 8.541, 4.928], [5.853, 8.439, 5.753], [2.846, 3.114, 1.066], [4.668, 4.558, 4.174], [10.145, 7.62, 2.172], [7.936, 7.824, 7.879], [5.881, 3.391, 9.511], [0.149, 1.512, 4.834], [8.916, 3.451, 10.615], [8.755, 2.258, 2.602], [10.919, 9.288, 10.176], [6.599, 10.922, 9.337], [0.148, 1.935, 1.847], [2.846, 0.596, 2.294], [6.474, 10.128, 2.975], [0.516, 3.161, 6.65], [6.053, 0.362, 6.232], [2.431, 3.367, 4.294], [4.986, 1.4, 3.506], [0.335, 5.062, 0.614], [3.928, 9.229, 3.267], [8.034, 4.946, 7.993], [8.431, 0.471, 4.419], [9.173, 0.643, 0.045], [6.561, 1.165, 1.097], [8.351, 10.333, 6.821]], "Zn": [[2.235, 9.977, 7.288], [5.703, 6.288, 3.947], [7.017, 1.327, 3.089], [6.823, 6.792, 6.572], [7.231, 7.749, 9.815], [6.415, 8.722, 1.62], [6.846, 9.625, 7.807], [10.462, 0.094, 9.643], [5.888, 3.982, 5.66], [6.297, 2.828, 0.283], [9.751, 8.346, 0.434]]}}, "structure_relaxed_by_dft": {"cubic_cell_side_angstrom": 10.885, "positions_angstrom": {"Ga": [[4.685, 10.061, 9.776], [7.593, 1.267, 5.938], [5.465, 5.664, 0.826], [10.286, 8.575, 3.644], [2.991, 5.153, 4.488], [0.717, 3.226, 4.833], [4.683, 10.682, 2.334], [2.452, 1.487, 9.07], [6.359, 5.008, 8.711], [9.948, 1.017, 3.411], [9.365, 5.131, 0.243], [9.562, 9.029, 6.697], [9.509, 2.232, 0.913], [4.08, 8.668, 5.14], [7.411, 0.005, 0.004], [0.329, 1.157, 6.769], [1.821, 1.595, 1.15], [1.714, 9.414, 10.665], [1.38, 7.311, 5.974]], "In": [[9.276, 3.223, 8.344], [1.91, 10.006, 3.395], [8.306, 4.195, 3.759], [3.3, 7.352, 2.239], [3.94, 1.386, 5.525], [5.715, 1.815, 8.197], [7.299, 9.562, 4.69], [3.902, 7.242, 8.423], [1.56, 4.462, 7.737], [9.586, 6.412, 8.281], [0.055, 5.671, 2.588], [2.224, 4.787, 10.75], [4.161, 3.097, 2.645]], "O": [[3.894, 6.911, 4.425], [5.48, 8.592, 8.816], [2.93, 8.143, 6.69], [7.7, 2.228, 7.487], [1.849, 5.52, 5.92], [7.777, 9.045, 0.237], [7.119, 5.578, 5.005], [10.637, 4.742, 8.8], [3.684, 6.112, 0.552], [10.371, 1.441, 8.416], [5.801, 4.039, 1.599], [1.558, 0.541, 10.48], [9.062, 6.732, 10.284], [10.709, 10.256, 2.999], [2.107, 5.678, 2.904], [2.179, 1.005, 7.297], [4.152, 0.892, 9.282], [2.399, 5.97, 8.934], [7.149, 2.792, 4.789], [5.656, 6.987, 2.138], [1.097, 8.178, 4.361], [4.601, 2.95, 6.729], [0.192, 10.137, 6.815], [2.937, 9.21, 9.278], [10.744, 7.497, 6.975], [4.887, 9.74, 0.696], [1.927, 8.748, 1.459], [10.386, 4.428, 4.178], [8.795, 5.17, 2.013], [2.193, 3.248, 9.287], [3.043, 10.373, 5.296], [6.345, 6.151, 10.19], [5.36, 5.943, 7.453], [9.013, 8.392, 4.932], [5.86, 8.499, 5.766], [2.848, 3.118, 1.073], [4.704, 4.494, 4.098], [10.093, 7.547, 2.185], [8.138, 7.91, 7.739], [5.844, 3.447, 9.481], [0.176, 1.424, 4.828], [8.726, 3.426, 10.582], [8.716, 2.299, 2.591], [10.86, 9.144, 10.086], [6.534, 0.03, 9.263], [0.184, 1.934, 1.875], [2.868, 0.573, 2.243], [6.483, 10.023, 2.869], [0.354, 3.14, 6.651], [5.823, 0.488, 6.324], [2.519, 3.164, 4.41], [4.978, 1.36, 3.506], [0.305, 4.949, 0.654], [3.934, 9.163, 3.26], [8.028, 4.996, 7.909], [8.338, 0.492, 4.338], [9.143, 0.627, 0.105], [6.5, 1.214, 1.075], [8.174, 10.325, 6.662]], "Zn": [[2.142, 9.889, 7.222], [5.706, 6.241, 3.912], [6.971, 1.373, 3.049], [6.91, 6.823, 6.527], [7.241, 7.818, 9.64], [6.391, 8.616, 1.523], [6.538, 9.743, 7.55], [10.393, 0.034, 9.623], [5.854, 4.007, 5.691], [6.626, 2.935, 0.25], [9.688, 8.299, 0.473]]}}, "run_times": ["r²SCAN response to a field in our DFT code, 4 runs (100 to 102 atoms): 26 to 31 s each on one H100."]}